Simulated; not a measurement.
{"formula": "TaVMn2", "space_group": "Pmma", "property": "relaxed structure and formation energy", "method": {"name": "r²SCAN", "program": "dft", "known_error": "On magnetic metals in our tests, it missed measured formation enthalpies by 0.08 eV per atom and volumes by 2% on average. Its competing phases and elements may have used any of our builds. Put on one zero, their energies agreed within 0.13 meV per atom in nine of ten, but about one magnetic run in fifty ended in another state."}, "notes": ["A learned potential took the relaxation's first steps, and DFT finished it. No distortion of lower symmetry was looked for, except any that an order of spins or orbitals brings, so the crystal may be unstable against one.", "The values with spin–orbit coupling rest on a further run, with no atom moved and the spins started along c. All the others leave it out.", "The hull is built from a list of measured and predicted phases of these elements, in the same method. Most of those were relaxed by a learned potential and then loosely by DFT, which in a few left the potential's cell as it was.", "In our tests the cohesive energies of 22 transition metals missed by 0.4 eV per atom on average, and a compound carries its elements' errors in proportion.", "The states at the Fermi level are averaged over about 0.1 eV.", "A label such as Mn1 counts that element's sites, in the structure's order.", "The formation energy is relative to bcc Ta, bcc V and antiferromagnetic δ-Mn (lower in r²SCAN than its usual form).", "Our list of phases has no other structure of this formula, so none was compared.", "r²SCAN can give a metal moments that are too large, or that the real one lacks, and can choose the wrong order."], "caution": "Some of these results are doubtful; see the notes after them.", "structure": {"cell": {"a": 4.207, "b": 3.013, "c": 8.523}, "sites": [["Ta", "2e", 0.25, 0, 0.1268], ["V", "2e", 0.25, 0, 0.6234], ["Mn", "2f", 0.25, 0.5, 0.3841], ["Mn", "2f", 0.25, 0.5, 0.8699]], "relaxed_in": "r²SCAN", "before_relaxation": {"source": "a calculated one from the Alexandria database", "space_group": "Pmma", "cell": {"a": 4.219, "b": 2.98, "c": 8.382}, "sites": [["Ta", "2e", 0.25, 0, 0.1316], ["V", "2e", 0.25, 0, 0.6183], ["Mn", "2f", 0.25, 0.5, 0.3854], ["Mn", "2f", 0.25, 0.5, 0.866]]}}, "values": {"formation_energy_eV_per_atom": -0.094, "energy_above_hull_meV_per_atom": 84, "cohesive_energy_eV_per_atom": 4.87, "band_gap_eV": 0.0, "states_at_fermi_level_per_eV_per_atom": 0.51, "unenhanced_sommerfeld_coefficient_mJ_per_K2_per_mol_of_atoms": 1.2, "density_g_per_cm3": 10.51, "volume_Å3_per_atom": 13.5, "magnetic_order": "ferrimagnetic", "kind_of_order_is_decided_in_this_method": false, "net_moment_μB_per_formula_unit": 0.48, "formation_energy_with_spin_orbit_eV_per_atom": -0.101, "band_gap_with_spin_orbit_eV": 0.0, "states_at_fermi_level_with_spin_orbit_per_eV_per_atom": 0.52, "dimensions_of_bonding": 3, "is_polar": false, "nearest_neighbours_Å": {"V–Mn": 2.54, "Ta–Mn": 2.59}, "neighbours": {"Ta": "8 Mn (4 at 2.59 and 4 at 2.66 Å), 2 V at 2.99 Å and 4 Ta (2 at 3.01 and 2 at 3.02 Å)", "V": "8 Mn (2 at 2.54 and 6 at 2.59 Å), 4 V (2 at 2.97 and 2 at 3.01 Å) and 2 Ta at 2.99 Å", "Mn1": "6 V (2 at 2.54 and 4 at 2.59 Å), 2 Ta at 2.66 Å and 6 Mn (2 at 2.89, 2 at 3.01 and 2 at 3.02 Å)", "Mn2": "2 V at 2.59 Å, 6 Ta (4 at 2.59 and 2 at 2.66 Å) and 6 Mn (2 at 3.01, 2 at 3.02 and 2 at 3.06 Å)"}, "lowest_mixture_of_other_formulas": [{"formula": "TaMn", "space_group": "Pm-3m", "share_of_atoms": 0.5, "formation_energy_eV_per_atom": -0.131, "structure_is_by_analogy": true}, {"formula": "VMn", "space_group": "Pm-3m", "share_of_atoms": 0.5, "formation_energy_eV_per_atom": -0.224, "structure_is_from": "the Materials Project"}], "energy_above_that_mixture_meV_per_atom": 84}, "notes_on_the_results": {"notes": ["The magnetic order is undecided, since the lowest states are too close to rank with confidence."]}, "run_times": {"relaxation_and_ground_state": ["The learned potential PET-OMat, first guess at the structure, which DFT may not use (8 atoms): 13 s on 4 vCPUs (AMD EPYC).", "r²SCAN single point, 13 runs (8 atoms, spin-polarised): from 77 s (280 k-points, light settings) to 9.2 min (252 k-points, light settings) on 4 vCPUs (Intel Xeon), summing to 42 min.", "r²SCAN single point, 6 runs (16 atoms, spin-polarised, light settings): from 22 s (192 k-points) to 58 s (144 k-points) on 16 vCPUs, summing to 4.0 min.", "r²SCAN relaxation, 8 runs: from 5 s (8 atoms, 378 k-points, 6 steps) to 1.8 min (16 atoms, 432 k-points, spin-polarised, 6 steps) on 16 vCPUs, summing to 4.1 min.", "r²SCAN single point, 28 runs: from 11 s (8 atoms, 288 k-points, light settings) to 78 s (8 atoms, 288 k-points, spin-polarised, light settings) on 4 vCPUs (Intel Xeon), summing to 14 min.", "r²SCAN single point, 23 runs (spin-polarised): from 7 s (16 atoms, 168 k-points, light settings) to 40 s (16 atoms, 432 k-points) on 16 vCPUs, summing to 5.9 min.", "r²SCAN single point with band energies (8 atoms, 800 k-points, bands at 353 k-points, spin-polarised): 19 s on 16 vCPUs (Intel Xeon).", "r²SCAN single point with density of states (8 atoms, 216 k-points, 1,728-point k-mesh for the density of states, spin-polarised): 12 s on 16 vCPUs (Intel Xeon).", "r²SCAN+SOC single point with density of states (8 atoms, 216 k-points, 1,728-point k-mesh for the density of states): 32 s on 16 vCPUs (Intel Xeon).", "Together these used 7.8 vCPU-hours."]}}